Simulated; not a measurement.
{"material": "amorphous SiO₂/largely crystalline HfO₂ with an oxide layer of 75% La and 25% Sm", "family": "dipole layers between amorphous silica and largely crystalline hafnia", "design": {"dopant": "La", "codopant": "Sm", "share": 25}, "added_cations_1e14_per_cm2": {"La": 5.44, "Sm": 1.81}, "method": "Learned potentials made this structure. NEP89 quenched the two films, and PET-MAD relaxed them, and then, with every mass set to 25 u, melted the middle of the stack at 5000 K, held it at 3200 K for 4.5 ps, cooled it to 1400 K in 9 ps and then to 100 K, and relaxed it. r²SCAN in our DFT code at 500 eV (PAW, Γ point, dipole correction) then relaxed it for up to 12 steps, towards 0.12 eV/Å. Atoms tagged 0 stayed where the potentials put them, and those tagged 2 moved as one body. The undoped stacks' and crystalline oxides' values were calculated beforehand in our DFT code, with the same PAW files. A threshold shift is the vacuum step of a blank, which is the same stack with a layer of HfO₂, less this stack's. The learned potential is poor for open 4f shells, so it melted Y in place of Sm, and only the DFT relaxation tells the two apart. There Sm is trivalent, with its 4f electrons held in the core, so their levels are left out of the gap.", "check_against_measurements": "This method missed its check: for six elements, differences between mean shifts were 0.32 V off, where 0.25 was allowed and predicting no change gives 0.44. That supports a large change's direction, and not its size. The other quantities are unchecked. No measured shift was compared for Sm.", "limits": "There is no silicon channel, gate metal or fixed charge, and the layer was put at the interface by hand. The potentials have no explicit long-range electrostatics. PET-MAD's energies favour large dipoles more than r²SCAN's do, so it probably exaggerates differences between layers. The slab's free faces can set its gap. The melt's height is fixed by an assumed volume for each oxide, which the added thickness mostly repeats.", "note": "This is one small glass. Its step scatters from glass to glass by 0.6 to 1.2 V, depending on the layer, so only the mean of many is a prediction. A state's shares are as our DFT code divides it among the atoms, and another division would give other shares.", "caution": "Some of these results are doubtful; see the notes after them.", "zero_of_the_shifts": "The blank only adds HfO₂ to HfO₂, which should shift nothing, yet its vacuum step lies 0.26 ± 0.05 V from that of the stack with no layer, for an unknown cause. So the zero of these shifts is unsure by about that much, and those from the blank were mostly more negative than the measured ones.", "threshold_shift_of_all_cells_V": {"mean": -0.629, "standard_error": 0.072, "cells": 127, "mean_from_the_stack_with_no_layer": -0.373}, "r2SCAN": {"vacuum_step_hafnia_less_silica_eV": -0.693, "slab_gap_eV": 4.035, "highest_filled_state_shares": {"O": 0.95, "Si": 0.0, "Hf": 0.05, "La": 0.0, "Sm": 0.0}, "lowest_empty_state_shares": {"O": 0.47, "Si": 0.04, "Hf": 0.08, "La": 0.36, "Sm": 0.05}, "threshold_shift_V": -0.055, "largest_force_left_eV_per_angstrom": 0.407, "dopants": {"La": {"effective_coordination_number": 5.04, "oxygen_bond_angstrom": 2.422, "share_of_its_oxygens_on_Si": 0.38, "share_of_its_oxygens_on_Hf": 0.58}, "Sm": {"effective_coordination_number": 6.21, "oxygen_bond_angstrom": 2.391, "share_of_its_oxygens_on_Si": 0.25, "share_of_its_oxygens_on_Hf": 0.67}}, "Si_O_Si_bridges": 44, "oxygens_on_one_Si": 8, "O_O_bonds": 0}, "structure_from_the_learned_potentials": {"cell_angstrom": [10.5, 10.5, 29.0], "elements": "O Si Si O Si Si O O O O O O O O Si Si O Si O O Si O Si O O O O O O O O O Si Si Si Si O Si O O O O O O O O O Si Si Si O O Si O Si Si Si O O Si O Si O O O O O O O O Si O O O O Hf O Hf Hf O O Hf O O Hf O O O O O O O O O Hf O O O O Hf Hf O Hf Hf Hf O O Hf O Hf O O Hf Hf Hf O Hf O Hf Hf O Hf O O O O O O O O O O O O Hf O O Hf O O Hf Hf O O O O O La La Sm O O O La O La O Sm O La La O O O", "tags": "00111101010010011110101010000111100000111001111110000100010111100000100121211221211121122222111212121221122221222221121211111112212111122221121211111111111111111111", "positions_angstrom": [[3.792, 8.636, 7.471], [7.759, 6.128, 5.738], [9.621, 1.3, 9.328], [6.156, 3.857, 17.97], [10.457, 8.795, 8.752], [2.144, 9.379, 10.881], [2.529, 9.743, 5.542], [4.36, 5.123, 9.694], [0.84, 8.974, 7.346], [9.606, 7.391, 8.826], [9.82, 1.981, 7.874], [0.315, 0.647, 5.854], [1.006, 8.631, 9.994], [5.934, 2.507, 5.448], [5.158, 8.145, 8.213], [1.105, 3.329, 13.41], [0.001, 4.502, 13.257], [3.189, 1.116, 8.924], [3.973, 1.39, 12.378], [5.305, 6.587, 7.83], [0.096, 0.777, 12.005], [7.894, 6.068, 7.349], [5.286, 5.001, 11.04], [7.062, 10.428, 5.402], [6.363, 3.119, 9.263], [6.581, 5.103, 5.29], [7.075, 1.338, 7.6], [5.059, 8.904, 5.165], [7.426, 7.683, 5.329], [5.189, 8.29, 9.811], [3.211, 8.345, 11.541], [6.221, 0.65, 10.146], [7.686, 3.706, 9.97], [0.003, 4.905, 5.877], [1.467, 10.311, 6.627], [2.9, 5.617, 5.671], [6.392, 8.9, 7.47], [5.436, 4.038, 5.756], [4.684, 3.724, 11.81], [5.076, 6.441, 11.788], [8.531, 2.283, 10.147], [0.161, 3.307, 5.724], [8.515, 2.015, 5.551], [6.9, 4.684, 11.048], [1.262, 10.083, 12.095], [0.295, 1.342, 10.473], [3.088, 2.382, 9.972], [9.295, 4.904, 14.332], [6.081, 1.562, 8.844], [7.073, 1.446, 5.982], [10.377, 5.223, 7.476], [4.625, 1.343, 8.18], [3.629, 8.592, 5.836], [8.773, 4.778, 9.433], [6.535, 8.962, 5.831], [9.963, 1.967, 6.254], [4.356, 5.309, 8.095], [0.476, 1.83, 13.181], [9.2, 5.596, 5.156], [3.445, 2.682, 11.546], [3.013, 10.346, 9.925], [4.809, 8.014, 11.364], [9.527, 10.156, 9.01], [1.372, 5.433, 5.203], [4.016, 4.548, 5.084], [2.956, 5.472, 7.297], [5.168, 4.098, 7.371], [2.117, 0.875, 7.701], [8.772, 6.456, 14.086], [3.246, 7.139, 5.264], [9.157, 5.873, 8.329], [1.834, 3.364, 14.863], [4.267, 7.341, 23.916], [7.832, 8.973, 15.318], [0.77, 10.155, 23.871], [6.302, 10.218, 19.754], [3.375, 9.163, 14.748], [0.769, 3.536, 22.381], [4.27, 8.787, 22.394], [7.35, 1.939, 16.553], [6.021, 4.95, 21.899], [2.442, 4.915, 19.842], [5.808, 0.491, 14.694], [5.688, 1.476, 18.967], [4.268, 3.535, 22.383], [7.737, 3.973, 20.059], [0.253, 8.455, 14.992], [6.021, 10.2, 21.909], [0.768, 4.901, 23.856], [7.767, 10.155, 23.87], [7.771, 4.902, 23.856], [2.519, 4.949, 21.9], [5.694, 6.951, 19.193], [1.651, 0.358, 16.114], [2.275, 10.445, 19.792], [7.766, 2.097, 23.912], [9.121, 0.175, 12.305], [7.766, 7.342, 23.914], [4.302, 2.608, 16.32], [6.018, 6.197, 23.486], [6.919, 10.462, 16.332], [4.267, 2.095, 23.914], [0.769, 8.789, 22.396], [9.661, 4.562, 19.76], [6.917, 5.615, 18.58], [2.52, 2.421, 22.099], [9.519, 7.674, 22.104], [7.769, 8.788, 22.395], [9.518, 10.201, 21.914], [0.945, 7.594, 18.82], [6.018, 7.674, 22.103], [2.518, 10.202, 21.912], [9.518, 6.196, 23.486], [9.517, 0.954, 23.495], [2.518, 6.197, 23.486], [0.776, 8.998, 20.329], [4.277, 8.048, 18.429], [0.769, 2.097, 23.91], [9.365, 10.039, 19.648], [6.018, 0.95, 23.493], [7.743, 8.894, 20.271], [7.639, 2.271, 18.592], [4.285, 9.424, 20.086], [2.35, 9.136, 18.199], [2.576, 4.152, 17.887], [2.922, 6.776, 19.268], [4.089, 3.78, 20.145], [9.518, 2.422, 22.1], [4.273, 10.153, 23.868], [2.908, 1.458, 18.715], [4.27, 4.901, 23.856], [4.424, 5.471, 14.928], [9.829, 8.598, 18.172], [0.9, 3.556, 20.229], [4.336, 2.807, 18.324], [9.52, 4.949, 21.898], [6.017, 2.422, 22.1], [7.768, 3.536, 22.381], [2.519, 7.675, 22.104], [1.141, 6.946, 16.912], [1.918, 8.871, 16.039], [2.519, 0.952, 23.494], [7.912, 1.063, 20.24], [0.769, 7.341, 23.915], [3.694, 7.404, 16.612], [5.718, 8.851, 12.41], [9.472, 3.12, 18.294], [6.382, 0.611, 12.341], [6.257, 3.891, 15.521], [9.206, 7.035, 16.464], [0.47, 0.755, 19.229], [2.182, 3.455, 12.203], [8.062, 3.891, 14.169], [5.226, 7.563, 14.868], [6.964, 6.136, 16.634], [9.295, 8.545, 13.423], [8.049, 0.11, 18.099], [2.518, 5.288, 16.004], [8.88, 5.998, 18.545], [3.451, 1.071, 14.726], [0.935, 2.187, 17.444], [5.657, 9.48, 17.652], [0.61, 6.013, 19.921], [9.997, 5.025, 15.798]]}, "structure_after_r2SCAN": {"cell_angstrom": [10.5, 10.5, 29.0], "elements": "O Si Si O Si Si O O O O O O O O Si Si O Si O O Si O Si O O O O O O O O O Si Si Si Si O Si O O O O O O O O O Si Si Si O O Si O Si Si Si O O Si O Si O O O O O O O O Si O O O O Hf O Hf Hf O O Hf O O Hf O O O O O O O O O Hf O O O O Hf Hf O Hf Hf Hf O O Hf O Hf O O Hf Hf Hf O Hf O Hf Hf O Hf O O O O O O O O O O O O Hf O O Hf O O Hf Hf O O O O O La La Sm O O O La O La O Sm O La La O O O", "tags": "00111101010010011110101010000111100000111001111110000100010111100000100121211221211121122222111212121221122221222221121211111112212111122221121211111111111111111111", "positions_angstrom": [[3.792, 8.636, 7.471], [7.759, 6.128, 5.738], [9.575, 1.251, 9.304], [5.787, 3.056, 17.725], [10.447, 8.794, 8.731], [2.235, 9.307, 10.796], [2.529, 9.743, 5.542], [4.298, 5.146, 9.682], [0.84, 8.974, 7.346], [9.609, 7.383, 8.817], [9.82, 1.981, 7.874], [0.315, 0.647, 5.854], [1.014, 8.635, 9.961], [5.934, 2.507, 5.448], [5.158, 8.145, 8.213], [0.658, 2.857, 13.342], [-0.537, 3.899, 12.965], [3.193, 1.091, 8.913], [4.069, 1.337, 12.31], [5.305, 6.587, 7.83], [0.013, 0.342, 11.916], [7.894, 6.068, 7.349], [5.166, 4.958, 11.046], [7.062, 10.428, 5.402], [6.332, 3.081, 9.267], [6.581, 5.103, 5.29], [7.075, 1.338, 7.6], [5.059, 8.904, 5.165], [7.426, 7.683, 5.329], [5.294, 8.243, 9.791], [3.317, 8.294, 11.442], [6.255, 0.596, 10.132], [7.64, 3.692, 9.977], [0.003, 4.905, 5.877], [1.467, 10.311, 6.627], [2.9, 5.617, 5.671], [6.392, 8.9, 7.47], [5.436, 4.038, 5.756], [4.351, 3.807, 11.808], [5.049, 6.401, 11.83], [8.536, 2.289, 10.122], [0.161, 3.307, 5.724], [8.515, 2.015, 5.551], [6.773, 4.632, 11.033], [1.467, 10.04, 12.055], [0.208, 1.126, 10.478], [2.998, 2.316, 9.983], [8.507, 4.086, 13.737], [6.082, 1.523, 8.853], [7.073, 1.446, 5.982], [10.377, 5.223, 7.476], [4.625, 1.343, 8.18], [3.629, 8.592, 5.836], [8.703, 4.816, 9.458], [6.535, 8.962, 5.831], [9.963, 1.967, 6.254], [4.356, 5.309, 8.095], [0.055, 1.352, 13.176], [9.2, 5.596, 5.156], [3.31, 2.572, 11.578], [3.094, 10.265, 9.835], [4.922, 7.984, 11.336], [9.465, 10.118, 8.909], [1.372, 5.433, 5.203], [4.016, 4.548, 5.084], [2.956, 5.472, 7.297], [5.168, 4.098, 7.371], [2.117, 0.875, 7.701], [8.043, 5.67, 13.556], [3.246, 7.139, 5.264], [9.157, 5.873, 8.329], [1.204, 2.953, 14.843], [3.894, 6.45, 23.56], [7.378, 8.186, 15.082], [0.397, 9.264, 23.516], [5.933, 9.365, 19.439], [2.994, 8.462, 14.356], [0.396, 2.644, 22.026], [3.897, 7.896, 22.038], [7.088, 1.192, 16.25], [5.648, 4.059, 21.544], [2.068, 4.043, 19.51], [5.501, -0.083, 14.484], [5.364, 0.549, 18.443], [3.896, 2.643, 22.028], [7.39, 3.096, 19.764], [-0.187, 7.725, 14.506], [5.648, 9.309, 21.554], [0.395, 4.01, 23.501], [7.394, 9.264, 23.515], [7.398, 4.011, 23.501], [2.146, 4.058, 21.545], [5.206, 6.116, 18.961], [1.304, -0.425, 15.722], [1.88, 9.558, 19.43], [7.394, 1.206, 23.556], [9.155, -0.509, 12.037], [7.394, 6.451, 23.559], [3.899, 2.018, 15.974], [5.645, 5.306, 23.131], [6.546, 9.715, 16.096], [3.894, 1.204, 23.559], [0.396, 7.898, 22.041], [9.301, 3.738, 19.43], [6.489, 4.826, 18.368], [2.147, 1.529, 21.743], [9.146, 6.783, 21.749], [7.396, 7.897, 22.04], [9.145, 9.31, 21.559], [0.559, 6.712, 18.363], [5.645, 6.783, 21.748], [2.145, 9.31, 21.556], [9.145, 5.304, 23.131], [9.144, 0.062, 23.14], [2.146, 5.306, 23.131], [0.404, 8.081, 19.954], [3.886, 7.238, 18.057], [0.396, 1.206, 23.555], [9.015, 9.159, 19.284], [5.645, 0.058, 23.138], [7.364, 8.026, 19.895], [7.303, 1.465, 18.297], [3.885, 8.561, 19.724], [1.938, 8.27, 17.815], [2.173, 3.17, 17.659], [2.535, 5.799, 18.634], [3.729, 2.88, 19.814], [9.145, 1.531, 21.745], [3.9, 9.262, 23.512], [2.591, 0.522, 18.329], [3.897, 4.01, 23.501], [4.322, 4.725, 14.622], [9.438, 7.757, 17.794], [0.525, 2.708, 19.904], [3.97, 1.932, 18.0], [9.147, 4.058, 21.543], [5.644, 1.53, 21.744], [7.394, 2.645, 22.026], [2.146, 6.784, 21.748], [0.669, 6.073, 16.452], [1.49, 8.1, 15.576], [2.146, 0.061, 23.138], [7.494, 0.193, 19.914], [0.396, 6.45, 23.56], [3.322, 6.717, 16.187], [5.945, 8.749, 12.288], [9.135, 2.296, 17.99], [6.526, 0.691, 12.348], [6.019, 3.153, 15.298], [8.683, 6.213, 16.073], [0.103, -0.109, 18.898], [1.903, 2.981, 12.298], [7.428, 2.934, 13.254], [4.974, 6.853, 14.58], [6.426, 5.461, 16.47], [8.651, 7.887, 13.055], [7.771, -0.681, 17.743], [2.476, 4.535, 15.888], [8.457, 5.175, 18.25], [3.166, 0.293, 14.331], [0.584, 1.367, 17.091], [5.32, 8.59, 17.316], [0.266, 5.171, 19.547], [8.665, 3.999, 15.335]]}, "notes_on_the_results": {"known_limit": "Where our DFT code holds a lanthanide's 4f shell in the core, it uses pslibrary's PAW files with an added f projector. That projector was set by agreement with VASP, so a repeat in VASP isn't wholly independent. "}, "run_times": ["melt and quench of 2 cells with the learned potential PET-MAD, 64 runs (164 atoms): 2,258 to 6,462 s each on 4 vCPUs (AMD EPYC, Intel Xeon).", "r²SCAN relaxation in our DFT code, 128 runs (164 atoms): 135 to 974 s each on 16 vCPUs (AMD EPYC, Intel Xeon).", "HSE06 single point in our DFT code, 4 runs (164 atoms): 419 to 680 s each on 16 vCPUs (AMD EPYC, Intel Xeon)."]}